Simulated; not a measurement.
{"formula": "Eu2TeBr2", "space_group": "R-3m", "property": "Bader charges", "method": {"name": "r²SCAN+rVV10, with Bader's analysis of the density", "program": "our DFT code", "known_error": "In our tests on over 100 crystals, our DFT code's and VASP's mean charges of an element differed by 0.01 e in the median, and by about 0.3 e at most, in perchlorates, where our DFT code's match a calculation with all the electrons."}, "notes": ["A Bader charge is not an oxidation state: in a salt it's usually smaller, and in an alloy it also counts how the atoms share the space.", "Our own script averages the atoms' charges, and gives any maximum of the density on a bond between two like atoms of a non-metal or metalloid to those atoms.", "The values leave out spin–orbit coupling.", "The remaining notes are on the crystal's structure and ground state.", "r²SCAN can make the volume of a compound of divalent Eu 5% too small.", "r²SCAN puts europium's filled 4f states too high, so the real gap may be much wider than r²SCAN's.", "The ground state's two gaps alone don't show whether spin–orbit coupling has inverted the bands.", "With spin–orbit coupling a gap in r²SCAN+rVV10 is usually too narrow, unless the bands are inverted, so it needn't be nearer the real one than the gap without.", "r²SCAN+rVV10 can choose the wrong magnetic order, or give one to a crystal that really has none."], "caution": "The crystal's structure or ground state is in some doubt; see the notes after the results.", "structure": {"cell": {"a": 4.531, "c": 29.632}, "sites": [["Eu", "6c", 0, 0, 0.3987], ["Te", "3a", 0, 0, 0], ["Br", "6c", 0, 0, 0.2168]], "relaxed_in": "r²SCAN+rVV10", "starting_structure": "a calculated one from the Alexandria database"}, "values": {"mean_charges_e": {"Eu": 1.47, "Te": -1.39, "Br": -0.77}, "mean_basin_volumes_Å3": {"Eu": 21.8, "Te": 46.5, "Br": 42.3}}, "ground_state": {"method": "r²SCAN+rVV10", "program": "our DFT code", "energy_above_hull_meV_per_atom": 47, "magnetic_order": "ferromagnetic", "kind_of_order_is_decided_in_this_method": false}, "notes_on_the_results": {"notes": ["The remaining notes are on the crystal's structure and ground state.", "The magnetic order is undecided, since the lowest states are too close to rank with confidence.", "The gap depends on the order: in r²SCAN+rVV10 and on the same k-points, another state, with opposed spins and no net moment, has a gap that is 0.07 eV wider."]}, "run_times": {"this_property": ["Our DFT code, r²SCAN+rVV10 single point with Bader charges (5 atoms, 256 k-points, spin-polarised): 58 s on 4 vCPUs (Intel Xeon)."]}}